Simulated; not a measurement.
{"formula": "Zn3MnFe8O16", "space_group": "P-4m2", "property": "piezoelectric response", "method": {"name": "r²SCAN+U (U = 1.7 eV on Mn and 2.5 eV on Fe), from the Berry phases and stresses of strained cells, the Born charges and the vibrations at Γ, at 0 K, with those charges from Berry phases, and with the electronic permittivity in HSE06, in its magnetic order", "program": "dft", "known_error": "In our tests of r²SCAN on three crystals like wurtzite, d₃₃ was 2 to 20% from the measured one, and a soft crystal's coefficients, or those whose electrons' and atoms' parts largely cancel, can be much further off; none of those tests was on a magnet."}, "notes": ["Perturbation theory here doesn't take r²SCAN with spin, so the electronic permittivity, on which k² and g rest in part, is HSE06's. In our tests HSE06's electronic permittivity was 5% below the measured one in MnO, and 7 to 25% below PBEsol+U's in four oxides.", "But for a few atoms, the crystal's cell is nearly 2 copies of a smaller one. The smaller cell's bands and phonon branches are folded into this one's zone, so a gap may be direct, or a state or mode lie at Γ, only by that folding.", "The coefficients are the independent ones of one domain, in Voigt's notation, with x along a and y in the plane of a and b. e is for a held strain, and d for a free crystal. Both change sign in the inverted crystal.", "The remaining notes are on the crystal's structure and ground state.", "In our tests on oxides, the gap in r²SCAN with a U missed measured ones by 0.5 eV on average, and was about as often too wide as too narrow.", "r²SCAN+U can choose the wrong magnetic order, or give one to a crystal that really has none."], "structure": {"cell": {"a": 5.987, "c": 8.477}, "sites": [["Zn", "1a", 0, 0, 0], ["Zn", "2g", 0, 0.5, 0.249], ["Mn", "1c", 0.5, 0.5, 0.5], ["Fe", "4j", 0.2494, 0, 0.3736], ["Fe", "4k", 0.249, 0.5, 0.8758], ["O", "4j", 0.2313, 0, 0.6148], ["O", "4j", 0.2692, 0, 0.1339], ["O", "4k", 0.2273, 0.5, 0.6373], ["O", "4k", 0.2705, 0.5, 0.1147]], "relaxed_in": "r²SCAN+U (U = 1.7 eV on Mn and 2.5 eV on Fe)", "starting_structure": "a calculated one from the Materials Project"}, "values": {"largest_longitudinal_e_C_per_m2": 0.11, "largest_longitudinal_d_pC_per_N": 0.6, "largest_shear_d_pC_per_N": 1.1, "size_of_hydrostatic_d_pC_per_N": 0.0, "largest_longitudinal_g_mV_m_per_N": 4.2, "largest_thickness_coupling_k2_percent": 0.0, "largest_shear_thickness_coupling_k2_percent": 0.1, "largest_clamped_film_e31f_C_per_m2": 0.1, "largest_harvesting_figure_GPa": 0.07, "e_C_per_m2": {"e15": 0.09, "e31": 0.1}, "d_pC_per_N": {"d15": 1.0, "d31": 0.5}, "elastic_constants_GPa": {"C11": 291, "C12": 106, "C13": 148, "C33": 251, "C44": 91.4, "C66": 50.2}}, "ground_state": {"method": "r²SCAN+U", "program": "dft", "energy_above_hull_meV_per_atom": 0, "magnetic_order": "antiferromagnetic"}, "notes_on_the_results": {"notes": ["The longitudinal e is largest in size along (x, y, z) = (0.82, 0.00, 0.58), at +0.11 C/m². Of that, +0.01 comes from the electrons with the atoms held, and +0.10 from the atoms' shifts.", "A plate's most nearly longitudinal thickness vibration has a coupling k² of under 0.1%, however the plate is cut. A shear thickness vibration's k² is up to 0.1%, with the normal along (x, y, z) = (0.50, 0.50, 0.71). Its motion is along (x, y, z) = (0.71, −0.71, 0.00), with an e of 0.09 C/m² in size and a stiffness at zero field of 92.0 GPa. The static permittivity along that normal is 15.5.", "In a film that its substrate holds in the plane, the transverse coefficient e₃₁,f, which is the charge on its faces for a stretch in the plane, is up to 0.10 C/m² in size, with the film's normal along c. With that normal, e₃₁,f is −0.10 C/m² for a stretch along (x, y, z) = (0.00, 1.00, 0.00), against +0.10 for one across that. Of the −0.10, −0.01 comes from the electrons with the atoms held, and −0.09 from the atoms' shifts, to which the vibration at 317 cm⁻¹ (47% Fe and 40% O, by kinetic energy) gives −0.07. The harvesting figure e₃₁,f²/ε is up to 0.07 GPa, with the normal along (x, y, z) = (0.77, 0.00, 0.64), where the film's relative permittivity is 15.5.", "In size, the largest longitudinal d is 0.6 pC/N, along (x, y, z) = (0.82, 0.00, 0.58). The largest voltage coefficient g of a plate with electrodes on its faces, which is d over the free crystal's permittivity, both along its normal, is 4.2 mV m/N, along (x, y, z) = (0.82, 0.00, 0.58). The largest shear coefficient of any cut is 1.1 pC/N in size, with the field along c, and the shear in the plane normal to the field. The crystal isn't polar, so an equal pressure on all sides gives no polarisation.", "For comparison, the crystal was relaxed again and calculated wholly in PBEsol, with a U of 3.5 eV on Fe and 3.9 eV on Mn. Its volume there is 0.3% smaller. Its gap on the k-mesh is then 1.14 eV. That gives a largest longitudinal e of 0.11 C/m² and d of 0.7 pC/N. That relaxation, and any run in PBEsol with phonons or Berry phases, count in this record's times, but not in its values."]}, "run_times": {"this_property": ["r²SCAN+U finite-difference Γ-point phonons with their ground state (56 atoms, 32 k-points, spin-polarised): 5.8 min on one H100 GPU.", "r²SCAN+U single point with Berry-phase polarisation, 15 runs (56 atoms, spin-polarised): from 55 s (50 k-points) to 96 s (72 k-points) on one H100 GPU, summing to 16 min.", "r²SCAN+U single point with Berry-phase polarisation, 19 runs (56 atoms, 50 k-points, spin-polarised): 7.7 to 20 min each on 16 vCPUs, summing to 4.3 h.", "r²SCAN+U single point with Berry-phase polarisation, 3 runs (56 atoms, 72 k-points, spin-polarised): 5.7 to 12 min each on 32 vCPUs (AMD EPYC), summing to 26 min.", "HSE06 single point (56 atoms, 18 k-points, spin-polarised): 2.0 min on 16 vCPUs (AMD EPYC).", "HSE06 DFPT permittivity and Born charges with their ground state (56 atoms, 18 k-points, further k-points of its own for the field's response, spin-polarised): 15 min on 32 vCPUs (AMD EPYC).", "PBEsol+U single point (56 atoms, 16 k-points, spin-polarised): 11 s on 16 vCPUs (AMD EPYC).", "PBEsol+U single point (56 atoms, 100 k-points, spin-polarised): 2.1 min on 4 vCPUs (Intel Xeon 6975P-C).", "PBEsol+U relaxation (56 atoms, 16 k-points, spin-polarised, 5 steps): 2.7 min on 4 vCPUs (Intel Xeon Platinum 8259CL).", "PBEsol+U single point with band energies (56 atoms, 100 k-points, bands at 30 k-points, spin-polarised): 2.9 min on 4 vCPUs (Intel Xeon 6975P-C).", "PBEsol+U single point with band energies (56 atoms, 100 k-points, bands at 6 k-points, spin-polarised): 38 s on 16 vCPUs (AMD EPYC).", "PBEsol+U DFPT Γ-point phonons, permittivity and Born charges with their ground state (56 atoms, 36 k-points, further k-points of its own for the field's response, spin-polarised): 22 s on one H100 GPU.", "PBEsol+U single point with Berry-phase polarisation, 5 runs (56 atoms, 72 k-points, spin-polarised): 78 s to 5.8 min each on 4 vCPUs, summing to 18 min.", "Together these used 93 vCPU-hours and 23 min of an H100."]}}